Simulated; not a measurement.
{"formula": "ZnSiP2", "space_group": "I-42d", "property": "Seebeck coefficient against doping and temperature", "of": {"carriers": "electrons"}, "method": {"name": "Boltzmann equation at a constant relaxation time, on HSE06's bands with spin–orbit coupling, as our own script fitted them to its levels and r²SCAN's", "program": "The DFT code and BoltzTraP2 26.3.1", "known_error": "In our only tests with gaps over 1 eV in r²SCAN, on three oxides and TiCoSb, whose gaps reach 2.2 eV, it fell short of all 14 measured coefficients, typically by a third."}, "notes": ["BoltzTraP2 interpolated the bands from 283 k-points that symmetry leaves distinct, and misses further points near the edges by about 1 meV.", "Each mass is that of one parabolic band with as many electrons and the same conductivity or Seebeck coefficient.", "The values without an axis are for grains of all orientations side by side.", "While one sign of carrier conducts, the coefficient depends on how the relaxation time changes with energy, and not on its length. The second set of values has scattering in proportion to the density of states, which in doped crystals missed measurements by more, nearly always falling short, and sometimes had the wrong sign.", "The highest power factor is sought among the dopings of 10¹⁷ to 10²¹ per cm³ that give the coefficient the carriers' own sign, and leave the Fermi level within 0.5 eV of the gap.", "Doping only moves the Fermi level in the static crystal's bands, which is crude at 10²¹ per cm³. Phonon drag and polarons are left out, and whether the crystal can be so doped or so heated isn't calculated.", "The remaining notes are on the crystal's structure and ground state.", "The gap in r²SCAN is typically 20 to 30% too narrow, by our tests."], "values": {"net_doping_per_cm3": [1e+18, 1e+19, 1e+20, 1e+21], "seebeck_coefficient_microvolt_per_K": {"300 K": [-419, -239, -119, -33], "600 K": [-562, -368, -194, -67], "900 K": [-633, -436, -248, -98]}, "seebeck_coefficient_with_scattering_by_density_of_states_microvolt_per_K": {"300 K": [-323, -140, -50, -15], "600 K": [-444, -252, -105, -31], "900 K": [-525, -330, -158, -49]}, "seebeck_coefficient_by_axis_microvolt_per_K": {"a": {"300 K": [-408, -226, -109, -34], "600 K": [-547, -353, -183, -68], "900 K": [-622, -425, -240, -100]}, "c": {"300 K": [-483, -304, -146, -33], "600 K": [-611, -413, -220, -65], "900 K": [-660, -462, -265, -94]}}, "conductivity_over_relaxation_time_1e18_per_ohm_m_s": {"300 K": [0.081, 0.8, 7.9, 62], "600 K": [0.077, 0.77, 7.4, 61], "900 K": [0.072, 0.72, 7.0, 59]}, "conductivity_over_relaxation_time_by_axis_1e18_per_ohm_m_s": {"a": {"300 K": [0.1, 1.0, 8.7, 60], "600 K": [0.087, 0.86, 7.9, 60], "900 K": [0.076, 0.76, 7.2, 59]}, "c": {"300 K": [0.036, 0.39, 6.2, 67], "600 K": [0.056, 0.57, 6.5, 64], "900 K": [0.062, 0.63, 6.5, 61]}}, "fermi_level_above_the_conduction_band_bottom_eV": {"300 K": [-0.05, 0.02, 0.12, 0.37], "600 K": [-0.18, -0.05, 0.09, 0.36], "900 K": [-0.34, -0.16, 0.04, 0.34]}, "conductivity_mass_in_electron_masses": {"300 K": [0.35, 0.35, 0.36, 0.45], "600 K": [0.37, 0.37, 0.38, 0.46], "900 K": [0.39, 0.39, 0.4, 0.47]}, "seebeck_mass_in_electron_masses": {"300 K": [0.56, 0.62, 0.96, 1.1], "600 K": [0.85, 0.87, 0.98, 1.1], "900 K": [0.98, 0.99, 1.0, 1.2]}, "highest_power_factor_over_relaxation_time_1e10_W_per_m_K2_s": {"300 K": 11, "600 K": 32, "900 K": 59}, "doping_at_that_power_factor_per_cm3": {"300 K": 1e+20, "600 K": 3e+20, "900 K": 5e+20}, "seebeck_coefficient_at_that_power_factor_microvolt_per_K": {"300 K": -105, "600 K": -125, "900 K": -131}, "gap_of_these_bands_eV": 1.98}, "structure": {"cell": {"a": 5.377, "c": 10.466}, "sites": [["Zn", "4a", 0, 0, 0], ["Si", "4b", 0, 0, 0.5], ["P", "8d", 0.2668, 0.25, 0.125]], "relaxed_in": "r²SCAN", "starting_structure": "a calculated one from the Open Quantum Materials Database"}, "ground_state": {"method": "r²SCAN", "program": "dft", "energy_above_hull_meV_per_atom": 0, "magnetic_order": "none"}, "notes_on_the_results": {"notes": ["The bands are r²SCAN's, corrected by a fit to HSE06's own levels at 56 k-points. Near the edges the fit misses a point that is left out of it by about 2 meV, on average.", "The bands have a gap of 1.98 eV, against a gap of 1.55 eV in r²SCAN with spin–orbit coupling.", "Within 0.3 eV of their bottom, the conduction bands have minima at Γ (one valley) and at a point near k = (0.14, 0, 1) (4 valleys, 0.09 eV higher). Here k is in the reciprocal axes of the conventional cell. Valleys with a barrier of under 15 meV between them count as one."]}, "run_times": {"this_property": ["r²SCAN+SOC single point with band energies, 3 runs (8 atoms, 75 k-points): from 16 s (bands at 30 k-points) to 66 s (bands at 175 k-points) on 16 vCPUs (AMD EPYC), summing to 1.7 min.", "r²SCAN+SOC single point with band energies, 2 runs (8 atoms, 75 k-points): 19 s (bands at 3 k-points) and 26 s (bands at 8 k-points) on 4 vCPUs (AMD EPYC).", "Gaussian-process model of a hybrid's correction to the bands, 3 runs: 2 s each on 4 vCPUs (AMD EPYC), summing to 6 s.", "HSE06+SOC single point with band energies, 2 runs (8 atoms, 32 k-points, light settings): 4.1 min (bands at 28 k-points) and 5.0 min (bands at 20 k-points) on 16 vCPUs (AMD EPYC).", "BoltzTraP2, band interpolation and Boltzmann transport (8 atoms, 16 bands, 283 irreducible k-points): 14 s on 4 vCPUs (AMD EPYC).", "BoltzTraP2, band interpolation and search for valleys (8 atoms, 16 bands, 283 irreducible k-points): 14 s on 4 vCPUs (AMD EPYC).", "Together these used 3.0 vCPU-hours."]}}